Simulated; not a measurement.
{"formula": "Ba2Mg4InSi3", "space_group": "P-4m2", "property": "orbital make-up of the electronic states", "method": {"name": "r²SCAN, with Löwdin's projections of the states", "program": "our DFT code", "known_error": "In our tests on 61 crystals, our DFT code and VASP agreed within 0.05 eV on a centre and 1 point on a share nine times in ten, but another choice of orbitals often changes a share by 10 to 60% of itself, and typically moves a centre by 0.1 eV, or by 0.3 for an early metal's d and 0.7 for a metal's p."}, "notes": ["Our DFT code projects the states on free atoms' orbitals, made orthogonal by Löwdin's method, and our own script averages over energy, so counts and shares are approximate.", "A shell's centre is the mean energy of the middle 80% of its filled states, over all its element's atoms, and its marks are the means around their 10% and 90% points. Its count includes its share of the bonds, so a formally empty shell has one too.", "Energies are from the Fermi level, and states are counted down to −17 eV. A shell may have gaps between its marks, so its centre is a mean and needn't be a level. Weight in a distant band can pull a mark far out, and the centre too.", "Densities of states are of both spins, and are converged to about 5%, except beside narrow peaks and in dips. Those at the Fermi level are averaged over about 0.1 eV, so beside a steep edge they take in its tail.", "The rest of the states lies in shells that aren't named, such as most elements' outer s, or in no orbital, as between the atoms. Most metals' empty p shells aren't projected on, so their neighbours' counts and shares take in part of that weight.", "The empty d shell of Ba is projected on for the shares, and not for the counts.", "The d shell of Ba is wide enough to take in part of the neighbours' states, so its weight at the Fermi level can be too high.", "These states are calculated without spin–orbit coupling, which would split Ba 5p and In 5p."], "structure": {"cell": {"a": 4.655, "c": 11.671}, "sites": [["Ba", "2g", 0, 0.5, 0.2427], ["Mg", "1a", 0, 0, 0], ["Mg", "1b", 0.5, 0.5, 0], ["Mg", "2g", 0, 0.5, 0.6412], ["In", "1c", 0.5, 0.5, 0.5], ["Si", "1d", 0, 0, 0.5], ["Si", "2g", 0, 0.5, 0.8703]], "relaxed_in": "r²SCAN", "starting_structure": "a calculated one from the Alexandria database"}, "values": {"filled_shells": {"Ba 5p": {"electrons_per_atom": 6.0, "centre_eV": -13.55, "lower_mark_eV": -13.7, "upper_mark_eV": -13.3}, "In 5s": {"electrons_per_atom": 1.6, "centre_eV": -5.19, "lower_mark_eV": -7.7, "upper_mark_eV": -1.7}, "In 5p": {"electrons_per_atom": 2.8, "centre_eV": -2.02, "lower_mark_eV": -6.7, "upper_mark_eV": -0.4}, "Si 3p": {"electrons_per_atom": 4.1, "centre_eV": -1.75, "lower_mark_eV": -3.7, "upper_mark_eV": -0.5}}, "states_at_the_fermi_level_per_eV_per_atom": 0.28, "mean_states_per_eV_per_atom_in_ranges_from_the_fermi_level": {"−1.5 to 0 eV": 0.6, "−0.3 to 0 eV": 0.32, "0 to 0.3 eV": 0.29, "0 to 1.5 eV": 0.18}, "shares_at_the_fermi_level_percent": {"Si 3p": 48, "Ba 5d": 21, "In 5p": 18, "In 5s": 4, "the rest": 9}, "states_at_the_fermi_level_per_eV_per_atom_of_its_element": {"Ba 5d": 0.29, "In 5s": 0.1, "In 5p": 0.49, "Si 3p": 0.44}}, "ground_state": {"method": "r²SCAN", "program": "our DFT code", "energy_above_hull_meV_per_atom": 56, "magnetic_order": "none"}, "notes_on_the_results": {"notes": ["Within 1.5 eV of the Fermi level the density of states, per eV and atom and averaged over about 0.1 eV, is highest (0.88) at −1.25 eV. It stays above half of that from −2.12 to −0.43 eV, which reaches beyond those 1.5 eV. Within 1.5 eV of the Fermi level it is lowest (0.004) at +0.65 eV."]}, "run_times": {"this_property": ["Our DFT code, r²SCAN single point with density of states, 2 runs (10 atoms, 192 k-points, 1,176-point k-mesh for the density of states): 23 to 29 s each on 16 vCPUs (AMD EPYC).", "Of these, the runs added for the analysis of the shells (methods run: r²SCAN) used 6.1 vCPU-minutes.", "Of these, the runs added for the analysis of the Fermi level (methods run: r²SCAN) used 7.7 vCPU-minutes.", "A calculation may also rest on runs that weren't added for it."]}}